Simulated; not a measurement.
{"material": "amorphous Al₄₄Nb₂₉Hf₂₇ oxide", "nominal_atomic_percent": {"Al": 15.04, "Hf": 9.23, "Nb": 9.91, "O": 65.81}, "how_its_cells_were_made": "The learned potential PET-MAD-S 1.6 cooled 6 melts of about 100 atoms (starting temperature 4100 to 4400 K) at 90 to 96 K/ps, with its pressure corrected to DFT's, to 45% of their starting temperature, and then to 300 K in a few ps. VASP, in r²SCAN+rVV10 without spin, then relaxed each glass's atoms and volume at 0 K. Springs kept the hot anions from pairing. So fast a quench leaves more disorder than a real glass has, and the composition may really crystallise or unmix.", "cell": "Number 2 of 6. One cell's values scatter about the glass's.", "atoms_in_the_cell": {"Al": 14, "Hf": 9, "Nb": 10, "O": 64}, "structure": {"method": "A learned potential's quench, last relaxed in r²SCAN+rVV10 by our DFT code.", "cubic_cell_side_angstrom": 10.535, "positions_angstrom": {"Al": [[3.59, 1.18, 5.42], [5.1, 8.63, 5.79], [10.16, 10.24, 9.27], [8.14, 3.96, 5.76], [6.1, 2.85, 7.13], [2.67, 6.54, 7.12], [9.59, 9.85, 4.75], [2.59, 9.75, 0.07], [8.69, 1.95, 9.84], [2.48, 9.15, 7.71], [7.93, 8.96, 7.37], [8.42, 1.31, 6.9], [10.43, 10.43, 1.68], [0.59, 4.04, 9.06]], "Hf": [[3.14, 3.34, 7.38], [8.12, 4.5, 0.4], [7.6, 9.4, 0.37], [4.96, 2.75, 10.1], [2.71, 6.24, 10.04], [6.58, 2.79, 2.77], [2.15, 7.93, 2.53], [4.34, 4.73, 2.02], [0.89, 4.92, 2.03]], "Nb": [[5.09, 5.31, 5.2], [5.38, 10.43, 8.63], [9.63, 2.3, 3.56], [0.94, 1.05, 6.69], [4.82, 10.3, 3.14], [2.59, 1.82, 1.82], [10.04, 6.25, 6.6], [5.99, 7.57, 2.66], [5.84, 6.72, 9.89], [9.09, 7.26, 2.62]], "O": [[6.48, 4.43, 6.09], [9.33, 8.87, 1.51], [4.3, 1.44, 8.67], [10.16, 5.14, 8.04], [3.58, 9.6, 9.12], [1.15, 4.96, 10.52], [7.13, 2.77, 10.15], [2.59, 3.64, 2.46], [9.03, 0.51, 0.34], [9.37, 8.23, 4.18], [9.68, 3.39, 10.02], [3.47, 8.14, 6.55], [9.82, 1.93, 5.68], [3.52, 0.05, 1.38], [9.44, 5.52, 1.56], [7.49, 6.57, 3.41], [2.83, 2.25, 0.07], [5.98, 9.3, 1.7], [7.31, 5.63, 9.52], [6.23, 0.39, 10.16], [8.64, 9.26, 9.03], [1.31, 2.63, 8.15], [2.31, 5.0, 8.3], [2.78, 0.25, 6.8], [4.42, 6.57, 8.76], [3.47, 5.11, 6.15], [7.96, 3.0, 7.19], [2.4, 8.07, 0.54], [6.14, 9.15, 7.2], [6.13, 8.78, 4.13], [9.45, 1.15, 8.38], [1.14, 9.52, 2.59], [0.85, 9.99, 7.99], [5.04, 3.73, 8.28], [8.74, 7.52, 6.97], [3.49, 1.2, 3.59], [5.63, 6.91, 5.81], [0.69, 1.61, 2.08], [4.61, 10.26, 5.12], [6.22, 8.51, 9.59], [2.14, 2.31, 5.77], [7.44, 7.41, 1.15], [6.61, 1.1, 7.52], [4.64, 2.44, 6.14], [9.25, 5.18, 5.32], [4.14, 4.6, 10.52], [8.56, 2.81, 2.03], [0.51, 6.7, 2.94], [4.77, 6.19, 3.46], [9.43, 0.36, 3.3], [8.53, 10.18, 6.18], [5.24, 3.86, 3.81], [4.84, 2.59, 1.61], [1.99, 7.51, 8.51], [4.91, 6.77, 1.01], [7.88, 2.88, 4.4], [0.87, 10.26, 0.04], [6.33, 0.86, 3.08], [2.63, 5.97, 1.79], [6.49, 4.55, 1.57], [0.2, 3.74, 3.54], [0.62, 10.3, 5.38], [3.95, 8.51, 3.08], [1.21, 6.67, 6.05]]}}, "density": {"method": "The volume that VASP's r²SCAN+rVV10 gave after the learned potential's quench.", "known_error": "It was 4% from the measured density (root mean square) in 45 oxide glasses and dense films.", "g_per_cm3": 5.59}, "thermal_conductivity": {"method": "Calculated by the harmonic theory of Allen and Feldman, in r²SCAN+rVV10 without spin, by our plane-wave PAW DFT code. That relaxed the cell's atoms again at its volume, to 0.003 eV/Å, and found its force constants by perturbation theory, at 500 eV and Γ. They were interpolated to 4×4×4 wavevectors, with the long-ranged forces of the Born charges. A mode's diffusivity sums its couplings to the others by the heat flux, and we gave that sum's delta function a Gaussian's standard deviation of 1.4 meV, which is four spacings of the lower half of the modes. The modes have Bose–Einstein statistics, and the structure is frozen at every temperature. Anharmonicity, the long free paths of sound waves, any electrons' heat and a film's interfaces are left out.", "known_error": "It usually reads low, and it failed its check on films. For about 55 bulk oxide glasses at room temperature, it gave a median 0.8 of the measured value, and 0.65 to 1.1 for eight in ten. About a quarter of those were measured as diffusivities, which we multiplied by our own heat capacities. For 19 oxide and nitride films the median was 0.8 too, but that range was 0.5 to 1.6, and it predicted the changes between one laboratory's films no better than assuming none. In–Zn and In–Ga–Zn oxides read 0.45 to 0.75, and no oxide of Hf or Zr could be checked. Other temperatures are nearly unchecked, and the cold values can be much lower still, as Si₃N₄'s was at 100 K.", "cautions": ["Some of these results are doubtful; see the notes after them."], "at_300_k_w_per_m_k": 0.859, "along_x_y_and_z_at_300_k_w_per_m_k": [0.908, 0.946, 0.722], "by_temperature_w_per_m_k": {"100 K": 0.372, "150 K": 0.544, "200 K": 0.68, "250 K": 0.783, "300 K": 0.859, "400 K": 0.957, "500 K": 1.01, "600 K": 1.05}, "notes_on_the_results": {"cautions": ["In this cell, some interpolated modes away from Γ are imaginary, and are left out."]}}, "dielectric_response": {"method": "Perturbation theory in r²SCAN+rVV10 by our DFT code, on a shifted 2×2×2 mesh, with the ions' part from the harmonic modes at Γ. One soft mode can dominate that part in a cell.", "known_error": "These weren't themselves checked against measurements. In 356 oxide cells both constants were a median 2% above those of a method in VASP, whose static constant erred by about 25% against measured oxides. That one was 1.6 to 1.8 times too high for five of nine films with much La or Zr, and only 0.4 to 0.6 of the four highest measured constants, those of Nb₂O₅, SrTa₂O₆, LaLuO₃ and a bismuth borate.", "electronic_dielectric_constant": 3.92, "static_dielectric_constant": 13.9, "mean_born_charges_e": {"Al": 3.12, "Hf": 4.83, "Nb": 5.29, "O": -2.19}}, "run_times": ["r²SCAN+rVV10 relaxation, perturbation theory with a field and Allen–Feldman sums in our DFT code (97 atoms): 533 s on 16 vCPUs (AMD EPYC)."]}